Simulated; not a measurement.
{"formula": "CuAlSiSe4", "space_group": "I-4", "property": "lattice thermal conductivity", "of": {"temperature_K": 300}, "method": {"name": "the phonons' Boltzmann equation with three-phonon, four-phonon and isotope scattering, and wave-like tunnelling between branches, on forces from r²SCAN", "program": "The DFT code, phono3py 4.13 and FourPhonon 1.3, with our own scripts for the force constants", "known_error": "In our test of r²SCAN near 300 K on 44 crystals that are bonded in three dimensions, it lay typically 13% above single crystals' measured values and 50% above polycrystals', and one in ten was off by a factor of 2."}, "notes": ["The crystal is taken as perfectly ordered, and any mixing of its elements on one kind of site, as in a solid solution, would usually lower the conductivity, and greatly if their masses differ widely.", "The conductivity is a mean over directions, for the perfect lattice as it is at 0 K, whether or not that survives to this temperature.", "The force constants were fitted to the forces in 206 randomly displaced supercells, with Born charges found by perturbation theory with r²SCAN.", "The strongest bonds set the cubic forces' share, which says little of a loosely held atom.", "The carriers' medians are weighted by the heat that each mode carries, and that of the free path needn't be the product of the other two. These medians follow whichever modes still carry the heat, so more scattering can raise them.", "Branches are counted from the lowest at each wavevector.", "The phonons' mesh has 1,694 wavevectors, and a listed mode's share of the heat is that of all its equivalent wavevectors together. The modes nearest Γ also stand for the longer waves that the mesh misses, so their shares, and those of the lowest frequencies, depend on the mesh.", "Tunnelling between branches is in the conductivity, and is left out of the shares of the heat and of the medians.", "The grains' walls are taken to scatter every phonon. The values by axis within one grain include tunnelling.", "Wavevectors q are in the reciprocal axes of the conventional cell.", "The remaining notes are on the crystal's structure and ground state.", "r²SCAN puts Cu's and Ag's filled d levels too high, so such a compound's gap is typically 0.6 to 1.1 eV too narrow, and can close."], "structure": {"cell": {"a": 5.627, "c": 10.281}, "sites": [["Cu", "2a", 0, 0, 0], ["Al", "2b", 0, 0, 0.5], ["Si", "2c", 0, 0.5, 0.25], ["Se", "8g", 0.2443, 0.2537, 0.367]], "relaxed_in": "r²SCAN", "starting_structure": "a calculated one, made by putting other elements into a structure from the Materials Project or the Crystallography Open Database and relaxing it with the learned potential PET-OMat"}, "values": {"conductivity_W_per_m_K": 6.0, "conductivity_by_axis_W_per_m_K": {"a": 5.5, "b": 5.5, "c": 7.2}, "isotopically_pure_conductivity_W_per_m_K": 6.1, "conductivity_in_100_nm_grains_W_per_m_K": 2.8, "conductivity_by_axis_within_one_100_nm_grain_W_per_m_K": {"a": 2.5, "b": 2.5, "c": 3.5}, "frequency_below_which_heat_is_carried_in_100_nm_grains_cm-1": {"50%": 47, "90%": 97}, "percent_of_heat_by_the_lowest_three_branches_in_100_nm_grains": 85, "lattice_thermal_diffusivity_mm2_per_s": 3.8, "isochoric_heat_capacity_MJ_per_m3_K": 1.61, "heat_carriers": {"median_free_path_nm": 120, "median_speed_km_per_s": 2.4, "median_lifetime_ps": 50, "percent_of_heat_capacity_that_carries_half_the_heat": 0.71}, "frequency_below_which_heat_is_carried_cm-1": {"50%": 35, "90%": 61}, "percent_of_heat_by_frequency_cm-1": {"0 to 20": 19, "20 to 30": 18, "30 to 40": 21, "40 to 50": 19, "50 to 60": 12, "60 to 70": 4, "70 to 80": 1, "80 to 90": 1, "90 to 100": 1, "over 100": 4}, "percent_of_heat_by_branch": {"1": 42, "2": 30, "3": 21, "4": 1, "5": 1, "6": 1, "7 to 21": 4}, "modes_that_carry_the_most_heat": [{"branch": 1, "at": "q = (1/11, 0, 1/7)", "equivalent_wavevectors": 8, "frequency_cm-1": 13, "speed_km_per_s": 1.9, "lifetime_ps": 320, "percent_of_heat": 3.8}, {"branch": 1, "at": "q = (1/11, 0, 0)", "equivalent_wavevectors": 4, "frequency_cm-1": 13, "speed_km_per_s": 2.4, "lifetime_ps": 290, "percent_of_heat": 3.4}, {"branch": 3, "at": "q = (1/11, 0, 1/7)", "equivalent_wavevectors": 8, "frequency_cm-1": 32, "speed_km_per_s": 4.3, "lifetime_ps": 56, "percent_of_heat": 3.3}, {"branch": 3, "at": "q = (1/11, 0, 0)", "equivalent_wavevectors": 4, "frequency_cm-1": 21, "speed_km_per_s": 3.8, "lifetime_ps": 100, "percent_of_heat": 2.9}, {"branch": 3, "at": "q = (0, 0, 1/7)", "equivalent_wavevectors": 2, "frequency_cm-1": 19, "speed_km_per_s": 4.0, "lifetime_ps": 200, "percent_of_heat": 2.6}, {"branch": 2, "at": "q = (1/11, 0, 0)", "equivalent_wavevectors": 4, "frequency_cm-1": 16, "speed_km_per_s": 2.9, "lifetime_ps": 140, "percent_of_heat": 2.4}, {"branch": 1, "at": "q = (1/11, 1/11, 1/7)", "equivalent_wavevectors": 8, "frequency_cm-1": 19, "speed_km_per_s": 2.4, "lifetime_ps": 140, "percent_of_heat": 2.3}, {"branch": 2, "at": "q = (1/11, 0, 1/7)", "equivalent_wavevectors": 8, "frequency_cm-1": 20, "speed_km_per_s": 2.8, "lifetime_ps": 83, "percent_of_heat": 2.1}], "heat_capacity_weighted_anharmonic_linewidth_percent_of_frequency": 1.4, "cubic_forces_at_classical_thermal_displacements_percent_of_harmonic": 18, "four_phonon_percent_of_heat_carrying_phonons_scattering": 9, "tunnelling_percent_of_conductivity": 1}, "ground_state": {"method": "r²SCAN", "program": "dft", "energy_above_hull_meV_per_atom": 9, "magnetic_order": "none"}, "notes_on_the_results": {"notes": ["The conductivity would be 10% higher without four-phonon scattering, and 1% lower in the relaxation-time approximation.", "Our own correction for the longest sound waves, which phono3py's mesh samples poorly, gives 13% of the conductivity.", "By the fitted force constants, the lowest optical mode at Γ is 74 cm⁻¹, with 64% of its kinetic energy on Se and 33% on Cu; and the lowest mode of the waves that double the cell, at q = (1/2, 0, 1/2), is 53 cm⁻¹, with 67% of its kinetic energy on Se and 22% on Cu. A mode can be low because its atoms are heavy, so these shares needn't show which atom is held most loosely.", "A separate calculation of its harmonic spectrum, by frozen waves, found no imaginary mode at its own wavevectors."]}, "run_times": {"this_property": ["Drawing of randomly displaced supercells: 2 s on 4 vCPUs (AMD EPYC).", "r²SCAN single point, 180 runs: from 13 s (21 atoms, 12 k-points) to 42 s (35 atoms, 2×2×2 k-mesh) on 4 vCPUs (AMD EPYC), summing to 72 min.", "r²SCAN single point, 30 runs: from 9 s to 20 s (both of those: 35 atoms, 12 k-points) on 16 vCPUs, summing to 6.5 min.", "r²SCAN DFPT permittivity and Born charges with their ground state (7 atoms, 5×5×5 k-mesh, further k-points of its own for the field's response): 17 s on 16 vCPUs (AMD EPYC).", "phono3py and FourPhonon, phonon Boltzmann transport with three-phonon scattering and randomly sampled four-phonon processes, after a fit of force constants to given forces (7 atoms, 1,694 three-phonon q-points): 4.3 min on 16 vCPUs (AMD EPYC).", "Together these used 7.8 vCPU-hours."]}}